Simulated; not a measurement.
{"title": "HF breaking the last Ge–Ge back bond of (*Ge)GeF₃, with a second HF as the proton's relay, on Ge(110), with one H on each top Ge atom (after 2 HF)", "sort": "cleavage of the last back bond", "process": "chemical etching, by neutral molecules or atoms in a vacuum, with no ions, light or solvent", "equation": "(*Ge)GeF₃ + HF(g) + HF(g) → *GeH + GeF₄(g) + HF(g)", "notation": "A star marks an atom that is bound to the rest of the solid, a dot a dangling bond, and (g) one molecule or atom in the gas.", "surface": "Ge(110), with one H on each top Ge atom. On the reacting Ge atom, F took the place of H. The surface had already been through (*Ge)(*GeH)₂GeF + HF(g) → (*Ge)(*GeH)GeF₂ + *GeH₂. Then came (*Ge)(*GeH)GeF₂ + HF(g) → (*Ge)GeF₃ + *GeH₂. Each earlier step gave the lowest such product that a search found, whatever its barrier.", "molecules": ["HF, hydrogen fluoride"], "series": [{"series": "A molecule breaks one of a surface atom's bonds (the etchant: HF; the surface: Ge(110), with one H on each top Ge atom; the site: 1; the bond: to *Ge (a back bond); the atom's end groups: F₃; the atom's bonds to the solid: 1; the earlier steps: 2 × HF)", "what_changes": "the proton's relay", "here": "HF"}, {"series": "A molecule breaks one of a surface atom's bonds (the etchant: HF; the proton's relay: HF; the atom's end groups: F₃; the atom's bonds to the solid: 1; the earlier steps: 2 × HF; the kind of bond: one to the solid)", "what_changes": "the surface and its site", "here": "Ge(110), with one H on each top Ge atom; site 1; (*Ge)GeF₃; bond to *Ge (a back bond)"}, {"series": "A molecule breaks one of a surface atom's bonds (the etchant: HF; the proton's relay: HF; the surface: Ge(110), with one H on each top Ge atom; the site: 1; the atom's end groups at first: F; the kind of bond: one to the solid; the earlier steps' gas: HF)", "what_changes": "the number of earlier steps on that atom, and where an atom has unlike bonds the one that breaks", "here": "2, (*Ge)GeF₃, bond to *Ge (a back bond)"}], "method": {"slab": "The slab was cut from the bulk crystal, with 5 atomic layers and an H-capped back. The lowest layer and its H are held. For this record DFT relaxed all but the 24 held atoms of the slab's 88 (Ge₆₀H₂₅F₃), in a periodic cell of 12.00 by 11.31 Å at 90° (1.36 nm²) that is 27.5 Å high. The cell's sides and the held atoms' places were set beforehand, with our DFT code, another plane-wave PAW code.", "dft": "Plane-wave PAW DFT in VASP 6.6.1, with a cutoff of 500 eV, a 2×2 mesh of k-points shifted from Γ by 0.5 and 0.5 of a step, Gaussian smearing of 0.01 eV and a dipole correction. Each gas is one molecule in a box, at the same cutoff. The PAW datasets are VASP's F_GW_new, Ge_GW, Ge_d and H_GW, whose projectors are applied in real space on slabs. Of an element's two, the one with the d shell as valence is for its atoms in the bonds that the search named, those that leave, those bound to N, O or F before the step, and a gas's. Structures were converged on r²SCAN+rVV10's own forces, to 0.045 eV/Å unless a doubt says otherwise, by our optimiser, in which a learned potential only chooses the next point. A few later relaxations took BFGS steps instead. Each energy is then a single point from a fresh start, with its total moment held at a whole number. Where a closed shell on a slab had orbitals that polarise easily, or a narrow gap, a start with opposed moments was tried too, and a triplet if that won, if the gap was narrow or, in r²SCAN+rVV10, if one atom had filled and empty levels close together. A molecule with a small gap was tried at other total moments. Other methods began from r²SCAN+rVV10's moments, and on a slab kept an open shell's total. The lowest state is given, and that search can miss a lower one. The values in HSE06-D3(BJ), rev-vdW-DF2 and RPBE are such single points on r²SCAN+rVV10's structures, and not those methods' own minima or saddles. RPBE has no dispersion term, so can put a state that dispersion binds, as it does a large adsorbed molecule, far too high. Short launches in RPBE start each run, seed its spins, and print the charges of r²SCAN+rVV10's orbitals, which they then hold still. Their energies and forces, of which VASP can warn, aren't used. HSE06's exact exchange is on VASP's coarser grid (PRECFOCK = Fast), which by an estimate puts about 1% of such cases off by 0.02 to 0.05 eV, or over 10% of a small value.", "search": "Paths were searched with the potential PET-MAD (PET-MAD-S 1.6, learned from r²SCAN without spin), with D3(BJ) added. From 1 choice of reacting atoms it relaxed 197 poses with the bonds half made, tried to climb from 28 of them to saddles, and drove the bonds from 42 other starts, and found 2 paths, repeats included. 2 of the lowest paths were then tried in DFT. The record gives one that runs downhill from the gas if there is one, and otherwise the lowest, preferring those without side reactions. Each saddle has a negative curvature in DFT, and was followed down on both sides. A lower path, or another reaction altogether, may exist. Any barrier between the gas and the path's start wasn't searched for in DFT. Beside those counts, a second search from 36 new starts, with another learned potential, offered DFT no further path. The lowest product was also sought by a second search, from new starts.", "zero_point_terms": "They are harmonic, from the vibrations of 12 atoms at and around the reacting bonds, with all the others held. DFT's are from central differences of 0.03 Å, which soften the turning of an X–H, so that a free H₂'s or HF's reads up to about 200i cm⁻¹. "}, "known_errors": ["Where 17 saddles from the same search were set against experiments, mostly for small molecules on silicon and metals, r²SCAN+rVV10's energy from the gas was off by 0.38 eV on average (70% of their mean size), and too low in 16. Against seven measured activation energies of eliminations from silanes, halodisilanes and germanes in the gas, r²SCAN+rVV10 with zero-point terms was off by 0.18 eV on average (8%), and missed our mark on the changes between like reactions (0.28 eV off, or about 100% of their mean size). On those molecules ωB97M-V (7%) and CCSD(T) (5%) met our marks. The highest step of one atom's removal didn't predict the measured activation energies of eight whole etches of Si and SiO₂, and missed our mark. Three of those, all by halogens or their atoms, had a stage for which no path to a stable product was found, and the other five were off by 0.8 eV on average (about 80%). These checks, and any counts of repeated searches, are from calculations in our DFT code, another code. The quickest 26 of 28 steps that were searched afresh in both codes had the same sort of outcome, though in one a search found only a part of the path. Their r²SCAN+rVV10 barriers and other energies differed by a mean 0.018 eV (under 2%), and by at most 0.05 eV but for two reaction energies (0.13 and 0.28 eV), whose searches probably found different products. The other 2 weren't compared.", "In a random 44 steps with a whole barrier, a harder search from another seed moved that by a mean 0.04 eV (3%), and lowered no highest saddle by over 0.05 eV, but in two it found only a barrier 0.3 or 0.5 eV (5 or 48%) higher. Of eight with a partial or stray path, it lowered one by 1.05 eV (75% of those barriers' mean). Of 11 with no barrier, it gave a saddle in one. ", "Energies are electronic ones, extrapolated to no smearing, with no zero-point, thermal or entropy terms and no spin–orbit coupling. They hold for this slab and coverage, and the slab's size wasn't varied for this case.", "A surface that earlier steps prepared may not be in its lowest form. ", "The earlier steps leave the group in a pit, where its neighbours' new atoms can press on it, and its leaving relieves that strain. "], "doubts": ["Some of these results are doubtful; see the notes after them."], "reacting_bonds": {"mechanism_searched": "The reacting Ge atom gains F, and the Ge atom from which it parts gains H. The proton goes by way of a second HF, which takes it and gives up one of its own.", "site_and_mechanism": "by a relay", "bonds_to_form": ["Ge49–F89", "F91–H90", "Ge45–H92"], "bonds_to_break": ["F89–H90", "F91–H92", "Ge49–Ge45"]}, "outcome": "Two saddles were found on the path.", "values": [{"quantity": "barrier, for a later part of the step"}, {"quantity": "saddle's energy from the gas, for a later part of the step"}, {"quantity": "reverse barrier, for a part of the step"}, {"quantity": "adsorption energy", "definition": "The energy of the adsorbed complex less that of the reactants apart. It's negative where the gas binds, before it reacts. Only places near the reacting sites were searched.", "eV": {"r²SCAN+rVV10": -0.79, "HSE06-D3(BJ)": -0.71, "rev-vdW-DF2": -0.77, "RPBE": -0.44}}, {"quantity": "reaction energy", "definition": "The energy of the products apart less that of the reactants apart. It's negative where the step releases energy. The surface after was relaxed from this path's end, and may not be in its lowest form.", "eV": {"r²SCAN+rVV10": -0.3, "HSE06-D3(BJ)": -0.29, "rev-vdW-DF2": -0.26, "RPBE": -1.19}}, {"quantity": "reaction energy before anything leaves", "definition": "The energy of the path's end less that of the reactants apart. In r²SCAN+rVV10 the path's end lies 0.29 eV above the lowest adsorbed product found.", "eV": {"r²SCAN+rVV10": -0.63, "HSE06-D3(BJ)": -0.43, "rev-vdW-DF2": -0.57, "RPBE": -0.63}}, {"quantity": "desorption energy of what leaves", "definition": "The energy of the products apart less that of the path's end. It includes the surface's relaxation afterwards, and no barrier to it was searched for. In r²SCAN+rVV10 the path's end lies 0.29 eV above the lowest adsorbed product found.", "eV": {"r²SCAN+rVV10": 0.33, "HSE06-D3(BJ)": 0.14, "rev-vdW-DF2": 0.32, "RPBE": -0.55}}, {"quantity": "reaction energy to the lowest adsorbed product found", "definition": "The energy of a lower form of the path's end less that of the reactants apart. DFT had met it in this case's searches, and relaxed it again, but no path to it is given. The atoms that are to leave lie up to 4.0 Å from their places at the path's end, and the others up to 0.2 Å. No bond's length differs by over 15%.", "eV": {"r²SCAN+rVV10": -0.92, "HSE06-D3(BJ)": -0.76, "rev-vdW-DF2": -0.82, "RPBE": -0.94}}, {"quantity": "desorption energy from the lowest adsorbed product found", "definition": "The energy of the products apart less that of this adsorbed product. It includes the surface's relaxation afterwards, and no barrier to it was searched for. It ends at the path's own surface after the step.", "eV": {"r²SCAN+rVV10": 0.62, "HSE06-D3(BJ)": 0.47, "rev-vdW-DF2": 0.57, "RPBE": -0.24}}], "notes": ["Where two minima follow each other on the path, the saddle between them wasn't located. They can differ in conformation or in bonding.", "A separate search over sites and conformers found no product of this equation alone that lies more than 0.05 eV below this path's.", "No rate is given, since the barrier or the vibrations that were calculated don't support one.", "HSE06-D3(BJ)'s values, and any that build on them, are less sure for saddle 1 and saddle 2, where r²SCAN+rVV10's gap is under 0.3 eV, since exact exchange on so few k-points can open a false gap."], "states": {"about": "All of these are r²SCAN+rVV10's, unless a key names another method. An atom's number is its place in the cell, and a bonded neighbour is any atom within about 1.3 times the sum of the covalent radii, which at a saddle can be a mere contact. Energies count from the surface before the step, with any arriving gas far away. An imaginary wavenumber is from DFT's curvature along a direction that the optimiser's model gave, so its size is roughly a lower limit. Stiff vibrations are the harmonic ones above 1300 cm⁻¹, of the atoms around the reacting bonds alone. An atom's moment is that within its Voronoi cell. A slab's gap and edges are those of the whole thin slab at its k-points, surface states and underside included, so they aren't the material's own. Those points omit Γ, so they can overstate even the slab's gap, and serve only to compare states. Where a molecule has no bound empty level, its LUMO is a state of its box. The dipole is the whole cell's, and is positive where its positive end is on top. Bader's charges are left out where their basins were doubtful, and on a slab with covalent bonds between like atoms, where their signs can mislead. Hirshfeld's are on another scale, and are usually several times smaller. ", "in_order": [{"state": "the surface before the step", "is": "a minimum", "lengths_Å": {"Ge49–Ge45": 2.53}, "bonded_neighbours_Å": {"Ge45": "Ge39 2.45, Ge37 2.46, Ge28 2.53, Ge49 2.53", "Ge49": "F85 1.74, F87 1.74, F84 1.75, Ge45 2.53"}, "hirshfeld_charges_e": {"Ge45": 0.04, "Ge49": 0.47}, "gap_eV": {"r²SCAN+rVV10": 1.74, "HSE06-D3(BJ)": 2.14}, "band_edges_from_the_vacuum_eV": {"r²SCAN+rVV10": {"highest_filled": -5.46, "lowest_empty": -3.72}, "HSE06-D3(BJ)": {"highest_filled": -5.64, "lowest_empty": -3.5}}, "dipole_e_Å": -0.4}, {"state": "the first arriving gas", "is": "a molecule of HF", "lengths_Å": {"F89–H90": 0.92}, "stiff_vibrations_per_cm": [4055], "bonded_neighbours_Å": {"F89": "H90 0.92", "H90": "F89 0.92"}, "hirshfeld_charges_e": {"F89": -0.22, "H90": 0.22}, "homo_lumo_gap_eV": {"r²SCAN+rVV10": 9.72, "HSE06-D3(BJ)": 10.73}}, {"state": "the second arriving gas", "is": "a molecule of HF", "lengths_Å": {"F91–H92": 0.92}, "stiff_vibrations_per_cm": [4055], "bonded_neighbours_Å": {"F91": "H92 0.92", "H92": "F91 0.92"}, "hirshfeld_charges_e": {"F91": -0.22, "H92": 0.22}, "homo_lumo_gap_eV": {"r²SCAN+rVV10": 9.72, "HSE06-D3(BJ)": 10.73}}, {"state": "the adsorbed complex", "is": "a minimum off the path, the lowest that was found with the gas whole, which may lie at another site", "energy_eV": -0.79, "lengths_Å": {"F91–H90": 3.08, "F89–H90": 0.95, "F91–H92": 0.94, "H90–F84": 1.59, "F89–F84": 2.54}, "stiff_vibrations_per_cm": [3427, 3615], "bonded_neighbours_Å": {"F84": "Ge49 1.80", "F89": "H90 0.95", "H90": "F89 0.95", "F91": "H92 0.94", "H92": "F91 0.94"}, "hirshfeld_charges_e": {"F84": -0.17, "F89": -0.16, "H90": 0.14, "F91": -0.22, "H92": 0.14}, "gap_eV": {"r²SCAN+rVV10": 1.4, "HSE06-D3(BJ)": 1.79}, "dipole_e_Å": -0.73}, {"state": "the path's start", "is": "a minimum", "energy_eV": -0.51, "lengths_Å": {"Ge49–F89": 5.81, "F91–H90": 1.43, "Ge45–H92": 4.93, "F89–H90": 0.98, "F91–H92": 1.04, "Ge49–Ge45": 7.46}, "other_bonds_since_the_reactants": "Ge45–H86 and F87–H92 formed"}, {"state": "saddle 1", "is": "a saddle", "energy_eV": 1.83, "lengths_Å": {"Ge49–F89": 3.61, "F91–H90": 1.43, "Ge45–H92": 1.61, "F89–H90": 0.98, "F91–H92": 1.49, "Ge49–Ge45": 4.77}, "angles_deg": {"H90–F89–Ge49": 62, "Ge45–Ge49–F89": 74, "F89–H90–F91": 167, "H92–F91–H90": 131, "F91–H92–Ge45": 143, "Ge49–Ge45–H92": 39}, "imaginary_wavenumber_per_cm": 638, "stiff_vibrations_per_cm": [1501, 2859], "bonded_neighbours_Å": {"Ge45": "H92 1.61, Ge28 2.44, Ge39 2.45, Ge37 2.46", "Ge49": "F84 1.80, F85 1.84, F87 1.85", "F89": "H90 0.98", "H90": "F89 0.98", "F91": "none", "H92": "Ge45 1.61"}, "hirshfeld_charges_e": {"Ge45": 0.04, "Ge49": 0.38, "F89": -0.24, "H90": 0.1, "F91": -0.24, "H92": 0.0}, "gap_eV": {"r²SCAN+rVV10": 0.07, "HSE06-D3(BJ)": 0.08}, "dipole_e_Å": -1.29}, {"state": "intermediate 1", "is": "a minimum", "energy_eV": -0.11, "lengths_Å": {"Ge49–F89": 3.99, "F91–H90": 2.67, "Ge45–H92": 1.53, "F89–H90": 0.96, "F91–H92": 4.16, "Ge49–Ge45": 4.64}, "other_bonds_since_the_reactants": "Ge53–F91 and Ge59–H76 formed, and Ge53–Ge59 parted"}, {"state": "intermediate 2", "is": "a minimum", "energy_eV": 0.44, "lengths_Å": {"Ge49–F89": 3.19, "F91–H90": 1.66, "Ge45–H92": 1.53, "F89–H90": 0.94, "F91–H92": 4.18, "Ge49–Ge45": 5.11}, "other_bonds_since_the_reactants": "Ge51–F87, Ge53–F91 and Ge59–H76 formed, and Ge53–Ge59 parted"}, {"state": "saddle 2", "is": "a saddle", "energy_eV": 1.23, "lengths_Å": {"Ge49–F89": 2.67, "F91–H90": 1.49, "Ge45–H92": 1.53, "F89–H90": 0.96, "F91–H92": 2.67, "Ge49–Ge45": 4.87}, "angles_deg": {"H90–F89–Ge49": 130, "Ge45–Ge49–F89": 62, "F89–H90–F91": 179, "H92–F91–H90": 77, "F91–H92–Ge45": 102, "Ge49–Ge45–H92": 51}, "stiff_vibrations_per_cm": [2109, 3162], "bonded_neighbours_Å": {"Ge45": "H92 1.53, Ge37 2.44, Ge28 2.44, Ge39 2.44", "Ge49": "F85 1.76, F84 1.79, F87 1.81", "F89": "H90 0.96", "H90": "F89 0.96", "F91": "Ge53 1.96", "H92": "Ge45 1.53"}, "hirshfeld_charges_e": {"Ge45": 0.06, "Ge49": 0.49, "F89": -0.21, "H90": 0.12, "F91": -0.21, "H92": -0.05}, "moments_muB": {"cell": 0.0, "Ge49": 0.35, "Ge59": -0.26}, "gap_eV": {"r²SCAN+rVV10": 0.21, "HSE06-D3(BJ)": 0.37}, "dipole_e_Å": -0.7, "other_bonds_since_the_reactants": "Ge53–F91 formed"}, {"state": "the path's end", "is": "a minimum", "energy_eV": -0.63, "lengths_Å": {"Ge49–F89": 1.8, "F91–H90": 0.95, "Ge45–H92": 1.53, "F89–H90": 1.59, "F91–H92": 2.59, "Ge49–Ge45": 5.49}, "stiff_vibrations_per_cm": [2104, 3521], "bonded_neighbours_Å": {"Ge45": "H92 1.53, Ge39 2.44, Ge37 2.44, Ge28 2.44", "Ge49": "F85 1.71, F87 1.72, F84 1.75, F89 1.80, H81 1.72", "F89": "Ge49 1.80", "H90": "F91 0.95", "F91": "H90 0.95", "H92": "Ge45 1.53"}, "hirshfeld_charges_e": {"Ge45": 0.05, "Ge49": 0.65, "F89": -0.19, "H90": 0.13, "F91": -0.2, "H92": -0.05}, "gap_eV": {"r²SCAN+rVV10": 1.48, "HSE06-D3(BJ)": 1.89}, "dipole_e_Å": -0.73, "other_bonds_since_the_reactants": "Ge49–H81 formed"}, {"state": "the surface after the step", "is": "a minimum", "lengths_Å": {"Ge45–H92": 1.54}, "stiff_vibrations_per_cm": [2065], "bonded_neighbours_Å": {"Ge45": "H92 1.54, Ge37 2.44, Ge39 2.44, Ge28 2.44", "H92": "Ge45 1.54"}, "hirshfeld_charges_e": {"Ge45": 0.05, "H92": -0.06}, "gap_eV": {"r²SCAN+rVV10": 2.18, "HSE06-D3(BJ)": 2.52}, "band_edges_from_the_vacuum_eV": {"r²SCAN+rVV10": {"highest_filled": -5.01, "lowest_empty": -2.83}, "HSE06-D3(BJ)": {"highest_filled": -5.19, "lowest_empty": -2.67}}, "dipole_e_Å": -0.02}, {"state": "the first leaving gas", "is": "a molecule of GeF₄", "lengths_Å": {"Ge49–F89": 1.69}, "bonded_neighbours_Å": {"Ge49": "F84 1.69, F89 1.69, F85 1.69, F87 1.69", "F89": "Ge49 1.69"}, "hirshfeld_charges_e": {"Ge49": 0.79, "F89": -0.2}, "homo_lumo_gap_eV": {"r²SCAN+rVV10": 8.15, "HSE06-D3(BJ)": 9.75}}, {"state": "the second leaving gas", "is": "a molecule of HF", "lengths_Å": {"F91–H90": 0.92}, "stiff_vibrations_per_cm": [4054], "bonded_neighbours_Å": {"H90": "F91 0.92", "F91": "H90 0.92"}, "hirshfeld_charges_e": {"H90": 0.22, "F91": -0.22}, "homo_lumo_gap_eV": {"r²SCAN+rVV10": 9.72, "HSE06-D3(BJ)": 10.73}}]}, "structures": {"about": "Positions in Å of the reacting groups and the atoms that hold them, with the vacuum along +z. The minima and saddles are r²SCAN+rVV10's. The slab is periodic in its plane, so two bonded atoms may be printed a cell apart.", "the path's start": "Ge28 6.00 1.43 11.18; Ge37 3.93 -1.48 13.27; Ge39 8.01 -1.34 13.38; Ge45 5.89 -0.05 13.12; Ge49 9.64 1.69 19.32; Ge53 2.06 1.34 15.20; H81 8.07 -2.07 16.59; F84 9.94 0.05 18.65; F85 10.50 2.54 17.95; H86 5.21 1.36 14.20; F87 7.98 1.79 18.30; F89 4.89 0.14 16.37; H90 5.80 0.10 16.72; F91 7.17 -0.01 17.12; H92 7.55 0.77 17.68", "saddle 1": "Ge28 6.00 1.38 11.30; Ge37 4.03 -1.45 13.24; Ge39 7.97 -1.41 13.34; Ge45 5.99 0.04 13.35; Ge49 7.37 0.28 17.90; Ge53 2.05 1.42 15.27; H81 8.10 -2.21 16.62; F84 8.91 -0.61 18.19; F85 8.17 1.93 17.71; H86 5.16 2.79 15.88; F87 7.48 0.03 16.07; F89 4.00 1.58 17.83; H90 4.28 0.98 17.11; F91 4.52 0.29 15.88; H92 5.48 0.57 14.78", "saddle 2": "Ge28 6.00 1.38 11.25; Ge37 4.01 -1.44 13.29; Ge39 7.99 -1.43 13.31; Ge45 5.99 -0.03 13.24; Ge49 8.01 -0.64 17.63; Ge53 2.24 1.24 15.36; H81 7.67 -2.31 16.62; F84 9.71 -1.19 17.58; F85 8.30 0.91 18.41; H86 5.10 2.71 15.96; F87 7.95 0.04 15.95; F89 5.53 0.35 17.53; H90 4.86 0.27 16.84; F91 3.82 0.16 15.78; H92 6.00 0.92 14.44", "the path's end": "Ge28 6.00 1.41 11.23; Ge37 4.00 -1.44 13.25; Ge39 8.01 -1.38 13.18; Ge45 5.98 -0.03 13.20; Ge49 8.07 -1.58 18.03; Ge53 2.04 1.41 15.24; H81 7.99 -1.95 16.35; F84 9.78 -1.81 17.75; F85 7.99 -2.61 19.40; H86 5.15 2.52 15.82; F87 8.08 0.10 18.35; F89 6.28 -1.67 17.79; H90 5.48 -0.42 17.22; F91 5.03 0.28 16.77; H92 6.01 0.86 14.45"}, "notes_on_the_results": {"doubts": ["Intermediate 2 lies 0.55 eV above intermediate 1. No path up to it was converged, so a higher saddle may lie there.", "At the path's start Ge45–Ge49 parted already. No saddle was located for that, and one may lie higher.", "By intermediate 1, Ge53–Ge59 parted too. The equation doesn't show that, and the energies include it.", "Another proposed path, which might be lower, came to nothing in DFT. It reacted in another way first.", "One of the potential's lowest adsorbed complexes reacted as DFT relaxed it, by this step or another, so there may be a way with no barrier.", "The single point of saddle 1 has a force of 0.13 eV/Å, where the run that made its structure had 0.04.", "The single point of saddle 2, whose energy is the one used, lies 0.11 eV below the run that made its structure, so the two are probably in different electronic states."]}, "run_times": ["search for the lowest product with the learned potential PET-MAD and D3(BJ), 4 runs (86 to 92 atoms): 102 to 389 s each on 16 vCPUs (AMD EPYC, Intel Xeon).", "relaxations with the learned potential PET-MAD and D3(BJ) (88 atoms): 258 s on 8 vCPUs (AMD EPYC).", "search for the step's paths with the learned potential PET-MAD and D3(BJ) (92 atoms): 11,571 s on 16 vCPUs (AMD EPYC).", "starts for a second search with the learned potential PET-MAD and D3(BJ) (92 atoms): 462 s on 8 vCPUs (AMD EPYC).", "searches for saddles and their ends with a learned potential, and not DFT (92 atoms): 183 s on one shared H100.", "first guesses at the step's saddles with the learned potential PET-MAD and D3(BJ) (90 atoms): 186 s on 16 vCPUs (Intel Xeon).", "relaxations with a learned potential, and not DFT (85 atoms): 15 s on one shared H100.", "checks of the proposed structures with the learned potential PET-MAD and D3(BJ) (90 atoms): 32 s on 8 vCPUs (Intel Xeon).", "single points of a molecule or a capped cluster in HSE06-D3(BJ), ωB97M-V, r²SCAN+rVV10, in a triple-zeta basis, in PySCF, 2 runs (2 to 5 atoms): 10 to 34 s each on 8 vCPUs (AMD EPYC)."]}